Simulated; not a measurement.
{"formula": "Tl2MnCl6", "space_group": "Fm-3m", "property": "band gap", "method": {"name": "HSE06, without phonons or spin–orbit coupling, but for the values that name the coupling", "program": "dft", "known_error": "In our tests on 44 magnetic insulators of 3d metals, HSE06 missed the measured gap, mostly an edge of absorption, by 0.7 eV on average, and was usually too wide."}, "notes": ["Whether the gap is direct is judged in the zone of the magnetic cell, which is twice as large as the crystal's primitive cell and folds its bands.", "That is with the moments along c, and is only an estimate, since a magnet's band edges may be other states in the two methods.", "The remaining notes are on the crystal's structure and ground state.", "r²SCAN+U+rVV10 can choose the wrong magnetic order, or give one to a crystal that really has none."], "structure": {"cell": {"a": 9.627}, "sites": [["Tl", "8c", 0.25, 0.25, 0.25], ["Mn", "4a", 0, 0, 0], ["Cl", "24e", 0.2374, 0, 0]], "relaxed_in": "r²SCAN+U+rVV10 (U = 1.7 eV on Mn)", "starting_structure": "a calculated one from the Alexandria database"}, "values": {"band_gap_eV": 1.54, "gap_type": "direct", "least_direct_gap_eV": 1.54, "band_gap_with_spin_orbit_eV": 1.53, "sizes_of_the_largest_moments_within_atomic_spheres_μB": {"Mn": 3.14}}, "ground_state": {"method": "r²SCAN+U+rVV10", "program": "dft", "energy_above_hull_meV_per_atom": 46, "band_gap_eV": 0.85, "band_gap_with_spin_orbit_eV": 0.84, "magnetic_order": "antiferromagnetic"}, "notes_on_the_results": {"notes": ["The gap with spin–orbit coupling is HSE06's, less the 0.01 eV that the coupling takes from the gap in r²SCAN+U+rVV10 on this structure."]}, "run_times": {"this_property": ["HSE06 single point with band energies (18 atoms, 3×3×3 k-mesh, bands at 5 k-points, spin-polarised): 63 s on 16 vCPUs (Intel Xeon)."]}}